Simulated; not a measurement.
{"formula": "ScTiRh2", "space_group": "P4/mmm", "property": "electric field gradients and quadrupole couplings", "method": {"name": "r²SCAN", "program": "dft", "known_error": "In our tests on 74 crystals, 83 quadrupole couplings of various elements lay typically 10% from the measured ones, and within 25% four times in five, though small ones can be far off."}, "notes": ["The gradients are for atoms at rest. Vzz is the tensor's principal value of largest size. A coupling is the size of eQVzz/h, for the isotope's tabulated quadrupole moment Q (Stone, IAEA, INDC(NDS)-0833, 2021)."], "caution": "Some of these results are doubtful; see the notes after them.", "values": {"sites": {"Sc": {"Vzz_1e21_V_per_m2": -1.63, "asymmetry": 0.0, "Vzz_axis": "along c", "isotope": "45Sc", "quadrupole_coupling_size_MHz": 8.7, "highest_NQR_line_MHz": 1.86}, "Ti": {"Vzz_1e21_V_per_m2": -0.22, "asymmetry": 0.0, "isotope": "49Ti", "quadrupole_coupling_size_MHz": 1.29, "highest_NQR_line_MHz": 0.276}, "Rh": {"Vzz_1e21_V_per_m2": 1.02, "asymmetry": 0.0}}}, "structure": {"cell": {"a": 3.068, "c": 6.672}, "sites": [["Sc", "1a", 0, 0, 0], ["Ti", "1b", 0, 0, 0.5], ["Rh", "2h", 0.5, 0.5, 0.2706]], "relaxed_in": "r²SCAN", "starting_structure": "a calculated one from the Alexandria database"}, "ground_state": {"method": "r²SCAN", "program": "dft", "energy_above_hull_meV_per_atom": 18, "magnetic_order": "none"}, "notes_on_the_results": {"notes": ["At Ti and Rh, a coarser mesh of k-points may change the gradient by up to a quarter, or by 0.04 × 10²¹ V/m² where it is small."]}, "run_times": {"this_property": ["r²SCAN single point with electric field gradients (4 atoms, 15,552 k-points): 22 s on 16 vCPUs (Intel Xeon).", "r²SCAN single point with electric field gradients (4 atoms, 6,144 k-points): 25 s on 4 vCPUs (AMD EPYC).", "Together these used 7.5 vCPU-minutes."]}}